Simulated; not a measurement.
{"formula": "LaV2O6(IO3)", "space_group": "Pbcm", "property": "point defect", "of": {"defect": "interstitial V"}, "method": {"name": "DD-RSH-CAM supercell at one k-point, with the atoms held where r²SCAN left them after a search in PBEsol, and corrected for its size", "program": "Our DFT code for the hybrid's energies, with VASP 6.6.1 for the search and the defect's orbitals, our DFT code for the band gap and the permittivities, and pydefect 0.10.1 for the correction", "known_error": "This sort of defect wasn't checked systematically, but donors' levels deeper than 0.1 eV were 0.4 eV from measured ones on average, and anion vacancies' 0.2 eV. Those checks against measurement, and any on this hybrid's levels in the notes, took its energies from VASP, and weren't repeated with our DFT code's, which are used here."}, "notes": ["Charges from +5 to +1 were calculated, in a supercell of 104 atoms whose images lie 10.2 Å apart. There, at one mean-value k-point, away from Γ, VASP relaxed 28 defect structures with PBEsol, and then, with r²SCAN, the best at each charge that the defect held. A relaxation stops, often at its first step in the second functional, once it is predicted to gain under 4 meV more in the first or 8 meV in the second, and that gain is counted. One that runs out of steps may have up to 50 meV left. The size correction (after Kumagai and Oba) uses a static permittivity of 12 to 22 by axis.", "Only its likeliest places were calculated, so a lower one may have been missed. Only the nearest neighbours are listed, so longer bonds may be left out.", "The remaining notes are on the crystal's structure and ground state.", "In our tests on thirteen oxides of pentavalent V, the gap in r²SCAN was from 13% narrower than the measured one to 30% wider, and more often wider."], "caution": "Some of these results are doubtful; see the notes after them.", "values": {"host_band_gap_eV": 5.3, "stable_charges": [5, 4, 3, 1, 0], "further_charges_may_be_stable": true, "transition_levels": [{"charges": "+5/+4", "above_valence_band_eV": 0.86, "below_conduction_band_eV": 4.45}, {"charges": "+4/+3", "above_valence_band_eV": 1.81, "below_conduction_band_eV": 3.49}, {"charges": "+3/+1", "above_valence_band_eV": 3.03, "below_conduction_band_eV": 2.27}, {"charges": "+1/0", "above_valence_band_eV": null, "below_conduction_band_eV": null}]}, "structure": {"cell": {"a": 7.105, "b": 14.63, "c": 7.285}, "sites": [["La", "4d", 0.1521, 0.0485, 0.25], ["V", "4c", 0.4726, 0.25, 0], ["V", "4d", 0.1789, 0.7711, 0.25], ["I", "4d", 0.2961, 0.4421, 0.25], ["O", "4c", 0.7442, 0.25, 0], ["O", "4d", 0.0095, 0.6951, 0.25], ["O", "4d", 0.0833, 0.8735, 0.25], ["O", "4d", 0.4619, 0.7768, 0.25], ["O", "4d", 0.4773, 0.9953, 0.25], ["O", "8e", 0.1761, 0.5082, 0.0718], ["O", "8e", 0.3404, 0.1591, 0.0416]], "relaxed_in": "r²SCAN", "starting_structure": "a measured one from the Crystallography Open Database"}, "ground_state": {"method": "r²SCAN", "program": "our DFT code", "energy_above_hull_meV_per_atom": 0, "magnetic_order": "none"}, "notes_on_the_results": {"notes": ["VASP then ran DD-RSH-CAM on five of the defect's structures and on the perfect cell, with the atoms held. Those are the states that were stable in r²SCAN or might become so, with any other spin that lay lowest in PBEsol but that neither of the two could hold, and the hybrid hasn't tested any other charge. The valence-band top is the perfect cell's highest level, moved by r²SCAN's step from its k-point to the true top, and the gap of 5.3 eV is DD-RSH-CAM's by our DFT code. These values leave out spin–orbit coupling, which hardly changes the ground state's gap. DD-RSH-CAM's share of exact exchange falls from 100% at short range to 24% at long range, which is the inverse of the crystal's electronic permittivity, and is half way between at 0.4 Å. Where a band edge is made of d levels whose shell isn't full, DD-RSH-CAM's gap can be far too wide: by 1 to 3 eV in the monoxides from MnO to NiO (Liu et al., 2020, J. Phys.: Condens. Matter 32, 015502). In our tests it is 0.7 eV too wide in TiO₂, whose shell is empty, and in LiCoO₂, whose cobalt has no moment, it is 6.5 eV where HSE06 gives 4.2. Our DFT code then ran each of VASP's DD-RSH-CAM supercells again, with its own PAW files, starting from VASP's spins, and sought no other spin. The hybrid's energies and forces, the potentials for its size corrections and the perfect cell's levels are all our DFT code's. VASP's runs give only the shapes and heights of the defect's orbitals, which decide whether a state counts, and the atoms' shares of the spin.", "As the Fermi level rises through the gap, the defect's charge goes from +5 to +4, then +3, then +1, then 0. (+5/+4) lies 0.86 eV above the valence-band top and 4.45 eV below the conduction-band bottom. (+4/+3) lies 1.81 eV above the valence-band top and 3.49 eV below the conduction-band bottom. (+3/+1) lies 3.03 eV above the valence-band top and 2.27 eV below the conduction-band bottom. It takes more than one electron at once (negative U), and there the charge +2 lies 1.16 eV higher. (+1/0) isn't settled: at a charge of 0, a further electron may well be held like the one before it, but this method can't show by how much. It isn't known whether the defect can turn negative.", "Counting from the valence-band top, the study from r²SCAN's energies, in HSE06's gap of 4.0 eV, has (+5/+4) at 1.25 eV; (+4/+2) at 2.01 eV; (+2/+1) at 2.22 eV; (+1/0) not settled. That puts (+5/+4) 2.71 eV, (+4/+2) 1.94 eV and (+2/+1) 1.74 eV below HSE06's conduction-band bottom. That study's figures are by VASP.", "At a charge of +3, with two unpaired electrons and 85% of the atoms' spin on two V, it has 4 O at 1.67 to 1.97 Å, and 2 O atoms have moved 0.6 to 0.7 Å off their sites. At a charge of +4, with one unpaired electron and 85% of the atoms' spin on one V, it has 4 O at 1.66 to 1.96 Å, and 2 O atoms have moved 0.6 to 0.7 Å off their sites. At a charge of +1, with two unpaired electrons and 82% of the atoms' spin on two V, it has 4 O at 1.64 to 1.81 Å, and one O atom has moved 1.4 Å off its site. At a charge of +5, it has 5 O at 1.63 to 1.94 Å, and one O atom has moved 0.9 Å towards it.", "At a charge of +5, DD-RSH-CAM leaves a force of 4.0 eV/Å, net of any in the perfect cell, on an atom, so that state might gain up to some tenths of an eV by relaxing.", "Where V has a partly filled d or f shell, its levels are less sure, since its structures and spins come from semilocal functionals, and a hybrid too can misplace such a shell. At a charge of +5 the correction for the cell's size is 2.1 eV. It takes the charge as a point, and hasn't been tested here at so high a charge, so what rests on that state is less sure than usual."]}, "run_times": {"this_property": ["Our DFT code, r²SCAN DFPT permittivity and Born charges with their ground state (52 atoms, 24 k-points, further k-points of its own for the field's response): 37 s on 16 vCPUs (AMD EPYC).", "Our DFT code, RPA@r²SCAN dielectric matrix at one q-point with its ground state (52 atoms, 2 k-points, 3,159 empty bands, 100 eV screening cutoff): 5.7 min on 16 vCPUs (Intel Xeon).", "Our DFT code, DD-RSH-CAM single point (52 atoms, 18 k-points): 7.1 min on 32 vCPUs (Intel Xeon).", "Our DFT code, DD-RSH-CAM's screened stand-in single point with band energies (52 atoms, 18 k-points, bands at 1 k-point): 10 min on 32 vCPUs (Intel Xeon).", "Our DFT code, r²SCAN single point (52 atoms, 18 k-points): 28 s on 4 vCPUs (AMD EPYC).", "Our DFT code, HSE06 single point with band energies (52 atoms, 18 k-points, bands at 1 k-point): 7.7 min on 32 vCPUs (AMD EPYC).", "Our DFT code, r²SCAN single point with band energies (52 atoms, 24 k-points, bands at 4 k-points): 16 s on 16 vCPUs (AMD EPYC).", "Our DFT code, r²SCAN DFPT Γ-point phonons, permittivity and Born charges with their ground state (52 atoms, 24 k-points, further k-points of its own for the field's response): 6.4 min on 16 vCPUs (AMD EPYC).", "pydefect, finite-size charge corrections, 41 runs: 2 to 4 s each on 4 vCPUs, summing to 1.9 min.", "pydefect, finite-size charge corrections, 5 runs: 3 to 4 s each on 16 vCPUs (AMD EPYC), summing to 19 s.", "Our DFT code, DD-RSH-CAM single point of a supercell, 5 runs (1 k-point): from 21 min (105 atoms) to 3.1 h (105 atoms, spin-polarised) on 4 vCPUs (Intel Xeon), summing to 5.7 h.", "Our DFT code, DD-RSH-CAM single point of a supercell (105 atoms, 1 k-point, spin-polarised): 6.2 min on 16 vCPUs (Intel Xeon).", "Its runs, timed or not, include those on the perfect crystal, and the semilocal search for the defect's structures."]}}